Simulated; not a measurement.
{"material": "amorphous Hf₈₅Y₁₅ oxide", "family": "amorphous high-κ oxides", "design": {"base": "Hf", "second": "Y", "second_percent": 15, "third": null, "third_percent": 0, "fourth": null, "fourth_percent": 0, "nitrogen": 0}, "nominal_atomic_percent": {"Hf": 29.06, "O": 65.81, "Y": 5.13}, "method": "The learned potential PET-MAD-S 1.6 cooled 6 melts of about 100 atoms (starting temperature 4300 to 4400 K) at 94 to 290 K/ps, with its pressure corrected to DFT's, to 45% of their starting temperature, and then to 300 K in a few ps. r²SCAN+rVV10 then relaxed each glass's atoms and volume at 0 K. Springs kept the hot anions from pairing. So fast a quench leaves more disorder than a real glass has, and the composition may really crystallise or unmix. VASP then calculated the cells in r²SCAN+rVV10 at one k-point, without spin. A learned potential proposes how the ions follow a strain or a field, and directions in which it slides are pinned. That can leave one cell's modulus a fifth too high. The moduli are Voigt's averages, an upper bound. Neighbours are counted within 1.32 times the cation's usual distance to its three nearest anions, and their means are over the cations. The mean bond length averages each kind of bond's median. The formation energy is from the elements' crystals and molecules, with no correction. The electrons' responses are plain r²SCAN's. The spectrum is of independent electrons on a finer mesh, with the empty bands raised by HSE06's shift. Tauc's line is fitted where α is 30,000 to 200,000 per cm, and no gap is given where it ends well below the cells' lowest transitions. The index is at 633 nm, from ε∞ in a finite field, with that spectrum's dispersion.", "check_against_measurements": {"summary": "Against measurements on dense films and bulk glasses of oxides and oxynitrides, this method's mean error, and its root-mean-square error in a change, were: density 1% low and 5% (45 cases); Young's modulus 18% low and 21% (29 cases); index 1% high and 3% (34 cases); dielectric constant κ 3% low and 37% (76 cases); Tauc gap 13% low and 23% (31 cases, and 1 with no value). Over amorphous materials of all sorts, they were 1% high and 2% for 50 bond lengths, and 1% high and 13% for 53 coordination numbers. No formation energy or thermal conductivity was compared.", "properties": {"density": {"bar": "met", "least_change_taken_as_resolved": "12%"}, "Young's modulus": {"bar": "missed, with an error in a change of 21% (23% among films), against a bar of 11% and 64% for predicting no change", "least_change_taken_as_resolved": "26%"}, "refractive index": {"bar": "missed, with an error in a change of 4.1% among films, against a bar of 3.5% and 19% for predicting no change", "least_change_taken_as_resolved": "7%"}, "dielectric constant κ": {"bar": "missed, with an error in a change of 37% (45% among films), against a bar of 15% and 90% for predicting no change", "least_change_taken_as_resolved": "57%"}, "Tauc gap": {"bar": "missed, with an error in a change of 23%, against a bar of 9% and 39% for predicting no change", "least_change_taken_as_resolved": "26%"}, "mean bond length": {"bar": "missed, with an error in a change of 2.7% among films, against a bar of 2% and 22% for predicting no change", "least_change_taken_as_resolved": "4%"}, "mean coordination number": {"bar": "missed, with an error in a change of 13% (15% among films), against a bar of 10% and 69% for predicting no change", "least_change_taken_as_resolved": "17%"}}}, "density_g_per_cm3": {"mean": 8.892, "standard_error": 0.037, "cells": 6}, "youngs_modulus_gpa": {"mean": 137.008, "standard_error": 8.617, "cells": 5}, "refractive_index": {"mean": 2.08, "standard_error": 0.004, "cells": 4}, "static_dielectric_constant": {"mean": 19.229, "standard_error": 0.559, "cells": 4}, "tauc_gap_ev": {"mean": 5.431, "standard_error": 0.077, "cells": 4}, "mean_coordination": {"mean": 6.402, "standard_error": 0.061, "cells": 6}, "mean_bond_length_angstrom": {"mean": 2.133, "standard_error": 0.004, "cells": 6}, "formation_energy_ev_per_atom": {"mean": -3.758, "standard_error": 0.004, "cells": 6}, "neighbours": {"Hf": {"O": {"number": 6.362, "median_distance_angstrom": 2.099}}, "O": {"Hf": {"number": 2.817, "median_distance_angstrom": 2.099}, "Y": {"number": 0.506, "median_distance_angstrom": 2.323}}, "Y": {"O": {"number": 6.633, "median_distance_angstrom": 2.323}}}, "spectrum": {"note": "Near and below the gap it includes the defect states that so fast a quench leaves.", "photon_energy_ev": [4.4, 4.9, 5.4, 5.9, 6.4, 6.9, 7.4, 7.9, 8.4], "epsilon_2": [0.0, 0.0, 0.031, 0.308, 1.134, 2.497, 3.978, 5.008, 5.453]}, "notes_on_the_results": {"remarks": ["1 of the 6 melts showed Bragg peaks at first, and ended amorphous only when cooled again, faster.", "Cell 6 gave no elastic constants. They came out unstable, which this method's noise can cause.", "HSE06's highest filled and lowest empty levels at Γ, which may be a defect's, lie 5.26, 5.28, 5.40, 5.45 eV apart in the cells. It puts the six levels on each side of the gap 1.10 eV further apart, on average, than r²SCAN does.", "Tauc's line is fitted to the cells' mean r²SCAN spectrum of independent electrons, raised by that much, where α is 30,000 to 200,000 cm⁻¹. α first reaches 10,000 cm⁻¹ at 5.60 eV and 100,000 cm⁻¹ at 6.30 eV.", "The cells' own indices are 2.082, 2.078, 2.089, 2.072, and those cells' mean density is 8.898 g/cm³."]}, "run_times": ["melt and quench on the learned potential PET-MAD-S 1.6, 6 runs (97 to 102 atoms): 3,943 to 8,044 s each on 4 vCPUs (AMD EPYC, Intel Xeon).", "r²SCAN+rVV10 relaxation in VASP, 6 runs (97 to 102 atoms): 313 to 1,381 s each on 16 vCPUs (AMD EPYC, Intel Xeon).", "r²SCAN response to a field in VASP, 4 runs (97 to 102 atoms): 911 to 1,668 s each on 16 vCPUs (AMD EPYC).", "r²SCAN+rVV10 force constants in VASP, 4 runs (97 to 102 atoms): 541 to 764 s each on 16 vCPUs (AMD EPYC, Intel Xeon).", "r²SCAN+rVV10 elastic constants in VASP, 5 runs (97 to 102 atoms): 650 to 1,457 s each on 16 vCPUs (AMD EPYC, Intel Xeon).", "HSE06 levels in VASP, 4 runs (97 to 102 atoms): 176 to 384 s each on 16 vCPUs (AMD EPYC, Intel Xeon).", "r²SCAN optical spectrum in VASP, 4 runs (97 to 102 atoms): 570 to 704 s each on 16 vCPUs (AMD EPYC, Intel Xeon).", "r²SCAN+rVV10 elastic constants in VASP, with no result: 937 s on 16 vCPUs (AMD EPYC)."]}